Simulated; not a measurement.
{"formula": "AuI", "space_group": "P4_2/ncm", "property": "relaxed structure and ground state", "method": {"name": "LDA", "program": "dft", "in_general": "The crystal is relaxed with density functional theory in a plane-wave PAW code, using LDA, the local density approximation, with spin. DFT starts from a learned potential's guess (PET-MAD or PET-OMat) where that lies near the starting structure, and from the starting structure too where the guess goes far. A few collinear magnetic orders are tried wherever a moment survives, and the relaxation keeps the starting symmetry unless such an order lowers it. All this is at 0 K, for perfectly ordered crystals, without zero-point energy, spin–orbit coupling, a Hubbard U or long-range dispersion forces.", "caveats": ["Spin–orbit coupling, which is left out, may narrow this gap. In our tests on 207 iodides, pooled over methods from PBE and r²SCAN to hybrids and G₀W₀, it took 0.2 eV off the gap in the median, and up to 0.5.", "Its PAW files were made for PBE, and in tests two programs' LDA formation energies typically differed by 0.01 eV per atom, and by 0.02 in oxides."]}, "values": {"volume_Å3_per_atom": 29.21, "density_g_per_cm3": 9.21, "formation_energy_eV_per_atom": 0.042, "band_gap_eV": 0.92, "least_direct_gap_eV": 1.31, "magnetic_order": "none"}, "structure": {"origin_choice": 2, "cell": {"a": 4.096, "c": 13.927}, "sites": [["Au", "4c", 0, 0, 0.5], ["I", "4e", 0.25, 0.25, 0.1563]], "relaxed_in": "LDA", "starting_structure": "a measured one from the Crystallography Open Database", "before_relaxation": {"space_group": "P4_2/ncm", "origin_choice": 2, "cell": {"a": 4.35, "c": 13.73}, "sites": [["Au", "4c", 0, 0, 0.5], ["I", "4e", 0.25, 0.25, 0.153]]}}, "measured": ["Measured at an unlisted temperature: a = 4.350 Å and c = 13.730 Å (Wyckoff, Crystal Structures, volume 1, 1963; COD 9008986). The relaxed volume is 10.1% smaller. In the measured cell, the relaxed fractional coordinates put every atom within 0.05 Å of its measured place."], "notes_on_the_results": {"notes": ["Relaxed AuI: space group P4_2/ncm, 8 atoms in the primitive cell, 29.21 Å³ per atom, 9.21 g/cm³", "Neighbours: Au has 2 I at 2.61 Å (180° apart) and 4 Au at 2.90 Å. I has 2 Au at 2.61 Å (67° apart).", "The strongest bonds, judged by their lengths, form layers, and the shortest contact between those is I–I at 3.90 Å.", "Formation energy: 0.042 eV per atom, from fcc Au (space group Fm-3m) and solid I₂ (space group Cmce).", "Magnetism: no moments survive from a start with parallel spins.", "Band gap (LDA): 0.92 eV, indirect, from Γ to a point near k = (0.46, 0, 0). The least direct gap is 1.31 eV, at a point near k = (0.45, 0.45, 0). Spin–orbit coupling, which is left out, may narrow this gap. In our tests on 207 iodides, pooled over methods from PBE and r²SCAN to hybrids and G₀W₀, it took 0.2 eV off the gap in the median, and up to 0.5. Here k is in the reciprocal axes of the conventional cell."]}, "run_times": {"this_calculation": ["LDA single point, 2 runs (8 atoms): 7 s (32 k-points, spin-polarised) and 10 s (256 k-points) on 4 vCPUs (AMD EPYC).", "LDA relaxation, 3 runs (8 atoms): from 9 s (100 k-points, 4 steps) to 14 s (243 k-points, 4 steps) on 4 vCPUs (AMD EPYC), summing to 34 s.", "LDA single point with band energies, 3 runs (8 atoms, 128 k-points): from 8 s (bands at 7 k-points) to 14 s (bands at 79 k-points) on 4 vCPUs (AMD EPYC), summing to 31 s.", "Together these used 5.5 vCPU-minutes."]}}